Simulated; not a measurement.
{"formula": "Nd3Te4", "space_group": "I-43d", "property": "relaxed structure and ground state", "method": {"name": "r²SCAN", "program": "VASP 6.6.1", "in_general": "The crystal is relaxed with density functional theory in VASP, a plane-wave PAW code, using r²SCAN, a meta-GGA functional, with spin. DFT starts from a learned potential's guess (PET-MAD or PET-OMat) where that lies near the starting structure, and from the starting structure too where the guess goes far. A few collinear magnetic orders are tried wherever a moment survives, and the relaxation keeps the starting symmetry unless such an order lowers it. All this is at 0 K, for perfectly ordered crystals, without zero-point energy, spin–orbit coupling, a Hubbard U or long-range dispersion forces. VASP gives the energies, forces and stresses, and our own optimiser moves the atoms and the cell, with the stress corrected for the finite cutoff.", "caveats": ["Holding 4f in the core leaves false steps in formation energy. Beyond La's own error against measurement, our sesquioxides in plain r²SCAN are bound too weakly by 0.4 eV for each Pr, 0.2 for Nd and 0.1 for Sm, Gd or Lu, and too strongly by 0.1 for Tb to Er and 0.25 for Tm.", "The steps are smaller in halides and alloys. The energy above competing phases mostly cancels these steps. A frozen 4f shell overstates the lanthanides' contraction. In our r²SCAN tests against measured cells, insulators' volumes were typically 2% too large with Pr or Nd and 1 to 2% too small with Dy to Tm, against 0.5% too large with Y, La or Lu.", "Our PAW files hold the 4f electrons of Nd in the core, as those of a trivalent ion, so its 4f moments and levels are left out unless a method treats that shell by name."]}, "notes": ["Nd is calculated as trivalent, with its 4f electrons held in the core, so their moment and levels are left out.", "Holding 4f in the core leaves false steps in formation energy. Beyond La's own error against measurement, our sesquioxides in plain r²SCAN are bound too weakly by 0.4 eV for each Pr, 0.2 for Nd and 0.1 for Sm, Gd or Lu, and too strongly by 0.1 for Tb to Er and 0.25 for Tm. The steps are smaller in halides and alloys. The energy above competing phases mostly cancels these steps. A frozen 4f shell overstates the lanthanides' contraction. In our r²SCAN tests against measured cells, insulators' volumes were typically 2% too large with Pr or Nd and 1 to 2% too small with Dy to Tm, against 0.5% too large with Y, La or Lu."], "values": {"volume_Å3_per_atom": 31.25, "density_g_per_cm3": 7.16, "formation_energy_eV_per_atom": -1.679, "band_gap_eV": 0.0, "magnetic_order_without_4f_moments": "none"}, "structure": {"cell": {"a": 9.565}, "sites": [["Nd", "12a", 0.375, 0, 0.25], ["Te", "16c", 0.0732, 0.0732, 0.0732]], "relaxed_in": "r²SCAN", "starting_structure": "a measured one from the Crystallography Open Database", "before_relaxation": {"space_group": "I-43d", "cell": {"a": 9.43}, "sites": [["Nd", "12a", 0.375, 0, 0.25], ["Te", "16c", 0.083, 0.083, 0.083]]}}, "measured": ["Measured at an unlisted temperature: a = 9.430 Å (Inorganic Materials (USSR) 2, 1506, 1966; COD 1539507). The relaxed volume is 4.4% larger. In the measured cell, the relaxed fractional coordinates put every atom within 0.16 Å of its measured place."], "notes_on_the_results": {"notes": ["Relaxed Nd₃Te₄: space group I-43d, 14 atoms in the primitive cell, 31.25 Å³ per atom, 7.16 g/cm³", "Neighbours: Nd has 8 Te (4 at 3.21 and 4 at 3.42 Å). Te has 6 Nd (3 at 3.21 and 3 at 3.42 Å).", "Formation energy: −1.679 eV per atom, from double hcp Nd (space group P6_3/mmc) and trigonal Te (space group P3_121).", "Magnetism: no moments. No lower state came from starting with parallel spins. Nd's 4f moment is left out, since its 4f electrons are held in the core.", "Band gap (r²SCAN): none, so it is a metal. The density of states at the Fermi level, averaged over about 0.1 eV, is 0.70 per eV per atom."]}, "run_times": {"this_calculation": ["VASP, r²SCAN single point, 4 runs (14 atoms): from 1.8 min (4×4×4 k-mesh, light settings) to 4.8 min (4×4×4 k-mesh, spin-polarised, light settings) on 4 vCPUs, summing to 12 min.", "The learned potential PET-OMat, finite-difference Hessian to precondition DFT's relaxation (14 atoms): 8 s on 4 vCPUs (Intel Xeon).", "VASP, r²SCAN relaxation (14 atoms, 4×4×4 k-mesh, 4 steps): 3.1 min on 16 vCPUs (AMD EPYC).", "VASP, r²SCAN single point with band energies (14 atoms, 5×5×5 k-mesh, bands at 32 k-points): 3.1 min on 16 vCPUs (AMD EPYC).", "Together these used 2.4 vCPU-hours."]}}